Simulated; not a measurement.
{"formula": "Eu2O3", "space_group": "C2/m", "property": "relaxed structure and formation energy", "method": {"name": "r²SCAN", "program": "dft", "known_error": "On oxides and halides in our tests, it missed measured formation enthalpies by 0.07 eV per atom and volumes by 1% on average. Its competing phases and elements may have used any of our builds. Put on one zero, their energies agreed within 0.13 meV per atom in nine of ten, but about one magnetic run in fifty ended in another state."}, "notes": ["A learned potential took the relaxation's first steps, and DFT finished it. No distortion of lower symmetry was looked for, except any that an order of spins or orbitals brings, so the crystal may be unstable against one.", "The hull is built from a list of measured and predicted phases of these elements, in the same method. Most of those were relaxed by a learned potential and then loosely by DFT, which in a few left the potential's cell as it was.", "A label such as Eu1 counts that element's sites, in the structure's order.", "A real form can lie above another if it is made at high pressure or temperature. DFT can also misrank two forms, as r²SCAN puts rutile above anatase, and hcp Co above bcc.", "r²SCAN puts Eu's filled 4f levels too high, which narrows the gap of a compound of divalent Eu or closes it, and its volume can be 5% too small. It also binds trivalent Eu too weakly, by about 0.6 eV for each Eu atom beyond its usual error, in our test against measurement.", "Beside the open 4f shell of trivalent Ce, Eu or Yb, the gap in r²SCAN usually opens at the 4f levels, and was 4 to 8 times too narrow in our tests on five oxides.", "r²SCAN can choose the wrong magnetic order, or give one to a crystal that really has none."], "caution": "Some of these results are doubtful; see the notes after them.", "structure": {"cell": {"a": 13.88, "b": 3.648, "c": 8.786, "beta": 99.49}, "sites": [["Eu", "4i", 0.1371, 0, 0.4911], ["Eu", "4i", 0.186, 0, 0.1356], ["Eu", "4i", 0.4656, 0, 0.1902], ["O", "2a", 0, 0, 0], ["O", "4i", 0.0256, 0, 0.6571], ["O", "4i", 0.2983, 0, 0.3696], ["O", "4i", 0.3251, 0, 0.0252], ["O", "4i", 0.3704, 0, 0.7107]], "relaxed_in": "r²SCAN", "before_relaxation": {"source": "a calculated one from the Materials Project", "space_group": "C2/m", "cell": {"a": 14.169, "b": 3.631, "c": 8.842, "beta": 100.06}, "sites": [["Eu", "4i", 0.1361, 0, 0.4894], ["Eu", "4i", 0.1901, 0, 0.1375], ["Eu", "4i", 0.4684, 0, 0.1846], ["O", "2a", 0, 0, 0], ["O", "4i", 0.0287, 0, 0.6576], ["O", "4i", 0.2905, 0, 0.3753], ["O", "4i", 0.3267, 0, 0.0307], ["O", "4i", 0.3749, 0, 0.7125]]}}, "values": {"formation_energy_eV_per_atom": -3.109, "energy_above_hull_meV_per_atom": 28, "cohesive_energy_eV_per_atom": 5.69, "band_gap_eV": 0.08, "gap_is_direct": false, "least_direct_gap_eV": 0.12, "density_g_per_cm3": 7.99, "volume_Å3_per_atom": 14.63, "magnetic_order": "ferromagnetic", "kind_of_order_is_decided_in_this_method": true, "net_moment_μB_per_formula_unit": 12.0, "dimensions_of_bonding": 3, "is_polar": false, "nearest_neighbours_Å": {"Eu–O": 2.23}, "neighbours": {"Eu1 and Eu2": "7 O at 2.29 to 2.66 Å [more O from 3.49 Å]", "Eu3": "7 O (6 at 2.23 to 2.57 and 1 at 3.01 Å)", "O1": "6 Eu (4 at 2.57 and 2 at 2.66 Å)", "O2 and O4": "4 Eu at 2.23 to 2.41 Å", "O3": "5 Eu (4 at 2.30 to 2.63 and 1 at 3.01 Å)", "O5": "5 Eu (1 at 2.30, 2 at 2.47 and 2 at 2.53 Å)"}, "shortest_distances_of_other_pairs_Å": {"Eu–Eu": 3.3}, "lowest_mixture_of_other_formulas": [{"formula": "Eu3O4", "space_group": "Pnma", "share_of_atoms": 0.525, "formation_energy_eV_per_atom": -3.175, "structure_is_from": "the Materials Project"}, {"formula": "Eu7O12", "space_group": "R-3", "share_of_atoms": 0.475, "formation_energy_eV_per_atom": -2.883, "structure_is_by_analogy": true}], "energy_above_that_mixture_meV_per_atom": -72}, "measured": ["The measured enthalpy of formation is −3.421 eV per atom, at 298 K, by combustion and solution calorimetry, taken here to be of the form with space group C2/m (assessed by Konings et al., Journal of Physical and Chemical Reference Data, 2014).", "The measured bulk modulus is 159 ± 9 GPa, by x-ray diffraction under pressure (Irshad and Chandra Shekar, Materials Chemistry and Physics, 2017).", "The measured isotropic Poisson's ratio is 0.26, by sonic resonance, on a hot-pressed polycrystal (Suchomel, thesis, 1975).", "The measured heat capacity is 24.47 J/(K·mol of atoms), at 298 K (assessed by Konings et al., Journal of Physical and Chemical Reference Data, 2014).", "The measured mean linear thermal expansion is 10.35 × 10⁻⁶/K, from 298 to 1,273 K, by interferometry, on a high-purity sample (Wilfong et al., Bureau of Mines Report of Investigations 6180, 1962).", "The measured highest Raman-active phonon that isn't an LO mode is 579 cm⁻¹, at room temperature, by Raman scattering, on a single crystal (quoted by Łażewski et al., Inorganic Chemistry, 2021).", "A measured enthalpy of formation is usually for about 298 K, and from the elements in their standard states. It includes zero-point motion and the heat that the compound and its elements take up from 0 K, which a calculated formation energy leaves out.", "Measured: cohesive energy 5.69 eV per atom (monoclinic, atomization enthalpy at 298 K, thermochemical cycle).", "Measured: density 7.951 g/cm³ (B-type, monoclinic, theoretical (fully dense)).", "Measured: density 7.954 g/cm³ (monoclinic).", "Measured: formation enthalpy -1651 kJ/mol, or -3.423 eV/atom (powder, 298 K, solution and combustion calorimetry).", "Measured: formation enthalpy -1651.4 kJ/mol, or -3.4231 eV/atom (monoclinic, 298 K).", "Measured: formation enthalpy -1651.4 kJ/mol (monoclinic, 298 K).", "Measured on Eu2O3 (B-form, C2/m): optical gap 4.9 eV (film, 298 K, UV absorption edge).", "Measured on Eu2O3 (Ia-3): volume 16.05 Å³/atom (diffraction)."], "notes_on_the_results": {"notes": ["Through their 7 O, Eu1 and Eu2 each share a face with 1 Eu, edges with 9 Eu, and corners with 5 Eu. Through its 7 O, Eu3 shares edges with 12 Eu, and corners with 3 Eu.", "The formation energy is relative to distorted bcc Eu (antiferromagnetic in r²SCAN) and O₂ molecules.", "The crystal lies 28 meV per atom above another structure of this formula, a measured one (COD 2300536) in space group Ia-3. That structure has a formation energy of −3.137 eV per atom and 16.0 Å³ per atom, and is listed with 40 atoms in its primitive cell. On its own mesh of k-points, that structure's gap is zero in r²SCAN (a full calculation may find another magnetic order, and a gap that differs by about 1 eV).", "The relaxed crystal is itself among the listed phases, one from the Materials Project, and the Materials Project or the COD lists a sample in its space group.", "Its Eu has a moment of about 6 μB, which marks it as trivalent, or nearly so. The real trivalent ion has no moment in its ground state, since its orbital moment, which is left out here, cancels its spin. r²SCAN also puts its one empty majority-spin 4f level at or just above the Fermi level, which closes any real gap or makes it far too narrow.", "The band gap is indirect, from Γ to the zone-boundary point k = (0.5, 0.5, 0). Both edges of the gap belong to the majority spin. The least direct gap within one spin lies at Γ. Here k is in the reciprocal axes of the conventional cell."]}, "run_times": {"relaxation_and_ground_state": ["r²SCAN single point (15 atoms, 60 k-points, spin-polarised): 22 s on 4 vCPUs (AMD EPYC).", "r²SCAN relaxation (15 atoms, 200 k-points, spin-polarised, 5 steps): 32 s on 16 vCPUs (AMD EPYC).", "r²SCAN single point, 43 runs (spin-polarised): from 9 s (15 atoms, 120 k-points, light settings) to 1.8 min (60 atoms, 108 k-points) on 16 vCPUs (AMD EPYC), summing to 17 min.", "r²SCAN single point with band energies, 2 runs (15 atoms, 432 k-points, spin-polarised): 32 s (bands at 12 k-points) and 53 s (bands at 266 k-points) on 16 vCPUs (AMD EPYC).", "Together these used 5.1 vCPU-hours."]}}